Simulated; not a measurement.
{"material": "amorphous B₆₄H₂₉N₇ at 2.025 g/cm³", "nominal_atomic_percent": {"B": 64.0, "H": 29.0, "N": 7.0}, "how_its_cells_were_made": "Learned potentials (NEPs) cooled 6 melts of about 126 atoms (starting temperature 2100 to 2400 K) at 4.7 to 20 K/ps, at the stated density. Of several coolings of each, the amorphous one of lowest energy was annealed by the learned potential PET-MAD. The amorphous ones were 6 from NEP89. VASP, in r²SCAN+rVV10 without spin, then relaxed each glass's atoms at 0 K. Springs hindered gas molecules from forming while it was hot. The density is an input. So fast a quench leaves far more dangling bonds than a real film has, and the composition may really crystallise or unmix.", "cells": 6, "density": {"method": "It's an input.", "g_per_cm3": 2.02}, "pressure": {"method": "The static pressure at that density, in r²SCAN+rVV10 by our DFT code.", "known_error": "It was within 1.5 GPa of VASP's in 19 films. It depends on the quench, and isn't a prediction of a deposited film's stress.", "gpa": 8.1}, "thermal_conductivity": {"method": "Calculated by the harmonic theory of Allen and Feldman, in r²SCAN+rVV10 without spin, by our plane-wave PAW DFT code. That relaxed each cell's atoms again at its volume, to 0.003 eV/Å, and found its force constants by perturbation theory, at 500 eV and the k-point (¼, ¼, ¼). They were interpolated to 4×4×4 wavevectors, with the long-ranged forces of the Born charges. Those forces are left out in cells 1, 3 and 6, and the levels there are smeared by 0.05 eV. A mode's diffusivity sums its couplings to the others by the heat flux, and we gave that sum's delta function a Gaussian's standard deviation of 2 to 2.1 meV, which is four spacings of the lower half of the modes. The modes have Bose–Einstein statistics, and the structure is frozen at every temperature. Anharmonicity, the long free paths of sound waves, any electrons' heat and a film's interfaces are left out.", "known_error": "It failed its check, and can read far too low. For 17 films of silicon nitride, silicon and carbon at room temperature, it gave a median 0.7 of the measured value, and 0.4 to 1.0 for eight in ten. It told them apart no better than one constant does. Hydrogenated silicon came out at a third of the measured value, and a bulk diamond-like carbon at under a tenth. Three carbon films read 0.8 to 1.5 at room temperature, and 0.4 to 0.9 at 100 K.", "numerical_tests": "In tests on ten networks' cells, more k-points moved the value at 300 K by 1% or less, and the Born charges' forces by up to 3%. Twice the atoms raised silicon's by 11%. VASP's force constants, with our own sum, agreed within about 1% in one cell.", "cautions": ["Some of these results are doubtful; see the notes after them."], "at_300_k_w_per_m_k": 1.03, "its_standard_error_over_the_cells": 0.009, "by_cell_at_300_k_w_per_m_k": {"1": 1.02, "2": 1.07, "3": 1.01, "4": 1.02, "5": 1.01, "6": 1.02}, "thermal_diffusivity_at_300_k_mm2_per_s": 0.426, "by_temperature_w_per_m_k": {"100 K": 0.349, "150 K": 0.564, "200 K": 0.75, "250 K": 0.904, "300 K": 1.03, "400 K": 1.2, "500 K": 1.31, "600 K": 1.38}, "notes_on_the_results": {"cautions": ["In every cell, halving or doubling the Gaussian changes the value at 100 K by 22 to 27%.", "Cell 1: Its response to a field was very uneven, or off by over 10% by the program's estimate, so it was run again without the field.", "Cell 3: Its response to a field was very uneven, or off by over 10% by the program's estimate, so it was run again without the field."]}}, "minimum_thermal_conductivity": {"method": "Cahill and Pohl's formula, for comparison, with the speeds of sound from Voigt's averages of VASP's r²SCAN+rVV10 elastic constants. For those a learned potential proposed how the ions follow a strain.", "known_error": "For 17 films, the value at 300 K was a median 0.75 of the measured one, and 0.55 to 1.5 for eight in ten. It told them apart no better than one constant does.", "longitudinal_and_transverse_speeds_km_per_s": [10.9, 6.54], "at_300_k_w_per_m_k": 2.0, "at_high_temperature_w_per_m_k": 3.7}, "thermodynamics": {"method": "Our harmonic sums over the same r²SCAN+rVV10 modes of our DFT code, at constant volume.", "known_error": "They weren't checked against measurements. They leave out anharmonicity, expansion, the glass transition and the configurational entropy.", "heat_capacity_j_per_g_k": {"100 K": 0.182, "150 K": 0.404, "200 K": 0.668, "250 K": 0.938, "300 K": 1.19, "400 K": 1.6, "500 K": 1.9, "600 K": 2.11}, "vibrational_entropy_at_300_k_j_per_k_and_mole_of_atoms": 5.85, "zero_point_energy_mev_per_atom": 175.0}, "vibrations": {"method": "Our sums over the same harmonic r²SCAN+rVV10 modes and Allen–Feldman diffusivities of our DFT code, with the cells pooled. A participation ratio is 1 where all atoms share a mode's energy equally.", "known_error": "They weren't checked against measurements. In four cells of various glasses, VASP's wavenumbers agreed within about 5 cm⁻¹ (root mean square). So small a cell describes the lowest band poorly, and overstates a localised mode's participation ratio.", "columns": ["per cent of the modes", "their mean diffusivity in mm²/s", "per cent of the conductivity at 300 K", "their mean participation ratio at Γ", "per cent of the infrared intensity at Γ, by the Born charges of cells 2, 4 and 5"], "by_wavenumber_per_cm": {"0 to 200": [3.2, 1.428, 26.6, 0.27, 0.9], "200 to 400": [11.5, 0.599, 34.9, 0.37, 5.0], "400 to 600": [16.4, 0.34, 21.3, 0.37, 7.0], "600 to 800": [19.6, 0.223, 11.3, 0.38, 9.9], "800 to 1000": [21.7, 0.15, 5.1, 0.3, 13.9], "1000 to 1200": [12.3, 0.064, 0.8, 0.15, 15.0], "1200 to 1400": [3.7, 0.016, 0.0, 0.04, 14.2], "1400 to 1600": [1.6, 0.005, 0.0, 0.03, 7.0], "1600 to 1800": [0.3, 0.004, 0.0, 0.02, 2.0], "1800 to 2000": [0.3, 0.0, 0.0, 0.01, 0.4], "2000 to 2200": [0.2, 0.0, 0.0, 0.01, 0.6], "2200 to 2400": [0.2, 0.0, 0.0, 0.01, 0.3], "2400 to 2600": [1.0, 0.003, 0.0, 0.01, 2.9], "2600 to 2800": [4.2, 0.002, 0.0, 0.01, 5.5], "2800 to 3000": [0.9, 0.0, 0.0, 0.01, 1.1], "3000 to 3200": [0.4, 0.002, 0.0, 0.01, 1.9], "3200 to 3400": [1.1, 0.001, 0.0, 0.01, 8.1], "3400 to 3600": [1.2, 0.0, 0.0, 0.01, 3.5], "3600 to 3800": [0.2, 0.0, 0.0, 0.01, 0.8]}}, "dielectric_response": {"method": "Perturbation theory in r²SCAN+rVV10 by our DFT code, on a shifted 2×2×2 mesh, with the ions' part from the harmonic modes at Γ. One soft mode can dominate that part in a cell, so these are medians over cells 2, 4 and 5.", "known_error": "These weren't checked against measurements, and defect levels in a quenched cell's gap can inflate them. In 16 cells the electronic constant was a median 7% above that of a method in VASP, and the static one 11%. In cell 2, the program warned that the k-points may be too few for this response.", "electronic_dielectric_constant": 8.55, "static_dielectric_constant": 10.4, "mean_born_charges_e": {"B": 0.18, "H": -0.04, "N": -1.68}}, "run_times": ["r²SCAN+rVV10 relaxation, perturbation theory with a field and Allen–Feldman sums in our DFT code, 5 runs (124 to 128 atoms): 479 to 526 s each on 16 vCPUs (AMD EPYC).", "r²SCAN+rVV10 relaxation, perturbation theory and Allen–Feldman sums in our DFT code, 3 runs (124 to 128 atoms): 371 to 382 s each on 16 vCPUs (AMD EPYC)."]}